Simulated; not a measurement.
{"formula": "Al4(P2S6)3", "space_group": "C2", "property": "surface energy and band edges", "of": {"face": "(2 0 1)", "termination": "2 S (out of 3 S), with P at 0.91 Å, 3 S at 1.55 Å, Al at 1.79 Å, S (out of 3 S) at 2.28 Å and P at 2.47 Å beneath it as cut"}, "method": {"name": "r²SCAN+rVV10 on a slab, with HSE06 for the band edges that are marked so", "program": "dft", "known_error": "In our tests on ten faces, ionisation energies were on average 0.4 eV off in HSE06 and 0.8 in r²SCAN, and up to 1.1 and 1.7 too low (MgO), and seven faces' affinities 0.3 and 0.4 eV off on average, and up to 0.9 and 1.2; the surface energy is untested."}, "notes": ["Layers, chains or molecules can stay where the learned potential left them, with forces under the limit, so the outer atoms' moves are unsure.", "The cut isn't flat, but goes round some atoms.", "The cut breaks 3.1 Al–S (2.43 Å) bonds per nm², for the two new faces together.", "The slab is bare and stoichiometric. A learned potential (PET-OMat) chose its cut and starting positions, from which r²SCAN+rVV10 relaxed it, with its middle held. A reconstruction may have been missed.", "The remaining notes are on the crystal's structure and ground state.", "The gap in r²SCAN+rVV10 is typically 20 to 30% too narrow, by our tests."], "values": {"surface_energy_J_per_m2": 0.36, "ionisation_energy_eV": 6.71, "electron_affinity_eV": 4.16, "ionisation_energy_hse06_eV": 7.14, "electron_affinity_hse06_eV": 3.93, "gap_at_face_eV": 2.55, "tensile_surface_stress_averaged_over_directions_N_per_m": 0.0, "outer_atoms_move_out_from_slab_middle_A": {"S": {"least": -0.15, "greatest": 0.56}}}, "structure": {"cell": {"a": 17.579, "b": 10.152, "c": 6.72, "beta": 106.93}, "sites": [["Al", "2a", 0, 0, 0], ["Al", "2a", 0, 0.3489, 0], ["Al", "4c", 0.1741, 0.5222, 0.0011], ["P", "4c", 0.015, 0.6827, 0.1686], ["P", "4c", 0.1462, 0.1757, 0.8327], ["P", "4c", 0.1881, 0.1874, 0.1693], ["S", "4c", 0.08, 0.8466, 0.2535], ["S", "4c", 0.0773, 0.0158, 0.7556], ["S", "4c", 0.0784, 0.1773, 0.2327], ["S", "4c", 0.0853, 0.5127, 0.2326], ["S", "4c", 0.087, 0.6712, 0.7557], ["S", "4c", 0.0859, 0.3555, 0.7675], ["S", "4c", 0.246, 0.3584, 0.2469], ["S", "4c", 0.2467, 0.1782, 0.7478], ["S", "4c", 0.2485, 0.5214, 0.7483]], "relaxed_in": "r²SCAN+rVV10", "starting_structure": "a calculated one from the Materials Project", "slab": {"atoms": 140, "thickness_A": 22.6, "surface_cell": {"a": 10.15, "b": 13.51, "gamma": 112.1}}}, "ground_state": {"method": "r²SCAN+rVV10", "program": "dft", "energy_above_hull_meV_per_atom": 0, "magnetic_order": "none"}, "run_times": {"this_property": ["The learned potential PET-OMat, first guess at the structure, which DFT may not use (28 atoms): 14 s on 4 vCPUs (Intel Xeon).", "The learned potential PET-OMat, screening and relaxations of candidate slabs, 3 runs: from 2.5 min (at most 128 atoms, 1 face) to 6.5 min (at most 128 atoms, 13 faces) on 16 vCPUs (Intel Xeon), summing to 15 min.", "r²SCAN+rVV10 relaxation in a fixed cell, 4 runs (4 k-points, cell with vacuum): from 20 s (56 atoms, 6 steps) to 83 s (140 atoms, 6 steps) on 16 vCPUs (AMD EPYC), summing to 2.9 min.", "r²SCAN+rVV10 single point, 7 runs: from 10 s (28 atoms, 24 k-points) to 44 s (140 atoms, 4 k-points, cell with vacuum) on 16 vCPUs (AMD EPYC), summing to 2.4 min.", "r²SCAN+rVV10 single point (28 atoms, 16 k-points): 15 s on 4 vCPUs (AMD EPYC).", "r²SCAN+rVV10 single point with band energies, 3 runs: from 10 s (28 atoms, 30 k-points, bands at 1 k-point) to 2.4 min (140 atoms, 4 k-points, bands at 10 k-points, cell with vacuum) on 16 vCPUs (AMD EPYC), summing to 3.4 min.", "r²SCAN+rVV10 single point with band energies (28 atoms, 12 k-points, bands at 1 k-point): 15 s on 4 vCPUs (AMD EPYC).", "HSE06 single point with band energies (28 atoms, 30 k-points, bands at 3 k-points): 42 s on 32 vCPUs (AMD EPYC).", "HSE06 single point, 2 runs (cell with vacuum): 53 s (56 atoms, 4 k-points) and 94 s (84 atoms, 2 k-points) on 16 vCPUs (AMD EPYC).", "Together these used 7.3 vCPU-hours.", "These runs were for 2 cuts of its faces together."]}}